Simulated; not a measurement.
{"series": "Ions by the loss of Me from SiCpMeₙ, in the gas", "what_changes": "the number of Me ligands, n", "about": "These values are gathered from the members' own records, and the series may have further members that aren't given here. A pair of members is compared in the methods that have both. The methods disagree on it if two put it in opposite orders, each by more than any stated margin, and it's otherwise too close to tell if one is within that margin. Signs are counted likewise. A percentage is null where the mean size is within the margin. Agreement between methods doesn't show that they're right.", "quantities": [{"quantity": "the threshold at 0 K of dissociative attachment, with the electron on what is lost, in eV", "methods_and_checks": ["A threshold is the least energy that an electron has to bring for the parts at rest, with no barrier or resonance calculated, and a negative one means that the step gives out energy. Single points in PySCF, in a triple-zeta basis with diffuse functions (quadruple zeta for CCSD(T)), on ωB97X-D3(BJ) structures, with a shared spin–orbit shift and, unless the value is vertical, zero-point energy. A member may never have been made. Each ion has the lowest form that any start reached. Other isomers weren't searched for, and may lie lower. Thresholds of attachment aren't checked against measurements."], "members": [{"member": "e⁻ + SiCpMe → SiCp + CH3⁻", "ωB97M-V": 2.96, "PBE0-D3(BJ)": 2.92, "r²SCAN-D4": 2.82, "B2GP-PLYP-D3(BJ)": 2.95, "CCSD(T)": 2.9}, {"member": "e⁻ + SiCpMe2 → SiCpMe + CH3⁻", "ωB97M-V": 1.96, "PBE0-D3(BJ)": 2.26, "r²SCAN-D4": 2.28, "B2GP-PLYP-D3(BJ)": 2.15, "CCSD(T)": 2.09}, {"member": "e⁻ + SiCpMe3 → SiCpMe2 + CH3⁻", "ωB97M-V": 3.97, "PBE0-D3(BJ)": 3.85, "r²SCAN-D4": 3.73, "B2GP-PLYP-D3(BJ)": 3.89, "CCSD(T)": 3.87}], "agreement": {"margin": 0.05, "all methods": {"on_each_member's_sign": {"agree": 3, "disagree": 0}, "on_each_pair's_order": {"agree": 3, "disagree": 0}}, "PBE0-D3(BJ) against ωB97M-V": {"on_each_member's_sign": {"agree": 3, "disagree": 0}, "on_each_pair's_order": {"agree": 3, "disagree": 0}, "mean_difference": 0.0467, "mean_absolute_difference_as_percent_of_the_mean_size": 5.2, "mean_absolute_difference_in_changes_between_members_as_percent_of_their_mean_size": 20.9}, "r²SCAN-D4 against ωB97M-V": {"on_each_member's_sign": {"agree": 3, "disagree": 0}, "on_each_pair's_order": {"agree": 3, "disagree": 0}, "mean_difference": -0.02, "mean_absolute_difference_as_percent_of_the_mean_size": 7.9, "mean_absolute_difference_in_changes_between_members_as_percent_of_their_mean_size": 27.9}, "B2GP-PLYP-D3(BJ) against ωB97M-V": {"on_each_member's_sign": {"agree": 3, "disagree": 0}, "on_each_pair's_order": {"agree": 3, "disagree": 0}, "mean_difference": 0.0333, "mean_absolute_difference_as_percent_of_the_mean_size": 3.1, "mean_absolute_difference_in_changes_between_members_as_percent_of_their_mean_size": 13.4}, "CCSD(T) against ωB97M-V": {"on_each_member's_sign": {"agree": 3, "disagree": 0}, "on_each_pair's_order": {"agree": 3, "disagree": 0}, "mean_difference": -0.01, "mean_absolute_difference_as_percent_of_the_mean_size": 3.3, "mean_absolute_difference_in_changes_between_members_as_percent_of_their_mean_size": 11.4}}}, {"quantity": "the threshold at 0 K of dissociative ionisation, in eV", "methods_and_checks": ["A threshold is the least energy that an electron has to bring for the parts at rest, with no barrier or resonance calculated, and a negative one means that the step gives out energy. Single points in PySCF, in a triple-zeta basis with diffuse functions (quadruple zeta for CCSD(T)), on ωB97X-D3(BJ) structures, with a shared spin–orbit shift and, unless the value is vertical, zero-point energy. A member may never have been made. Each ion has the lowest form that any start reached. Other isomers weren't searched for, and may lie lower. The check that follows covers only the members that are marked as within it. On 16 measured thresholds of dissociative ionisation (of halomethanes, three hydrides and three carbonyls), ωB97M-V is off by a mean of 0.25 eV (2.1%), which passes the limit of 3% that was set beforehand, as do its trends."], "members": [{"member": "e⁻ + SiCpMe → SiCp⁺ (rearranged) + CH3 + 2 e⁻", "note": "SiCp⁺ has 2 new Si–C contacts at a bonding distance (2.14 Å). So this value isn't comparable with an intact ion's.", "ωB97M-V": 7.79, "PBE0-D3(BJ)": 7.86, "r²SCAN-D4": 7.79, "B2GP-PLYP-D3(BJ)": 7.84, "CCSD(T)": 7.9}, {"member": "e⁻ + SiCpMe2 → SiCpMe⁺ (rearranged) + CH3 + 2 e⁻", "note": "SiCpMe⁺ has 1 new Si–C contact at a bonding distance (2.10 Å). So this value isn't comparable with an intact ion's.", "ωB97M-V": 9.14, "PBE0-D3(BJ)": 9.15, "r²SCAN-D4": 9.07, "B2GP-PLYP-D3(BJ)": 9.24, "CCSD(T)": 9.35}, {"member": "e⁻ + SiCpMe3 → SiCpMe2⁺ (rearranged) + CH3 + 2 e⁻", "note": "SiCpMe2⁺ has 1 new Si–C contact at a bonding distance (1.95 Å). So this value isn't comparable with an intact ion's.", "ωB97M-V": 9.38, "PBE0-D3(BJ)": 9.23, "r²SCAN-D4": 9.1, "B2GP-PLYP-D3(BJ)": 9.31, "CCSD(T)": 9.49}], "agreement": {"margin": 0.05, "all methods": {"on_each_member's_sign": {"agree": 3, "disagree": 0}, "on_each_pair's_order": {"agree": 2, "disagree": 0, "too_close_to_tell": 1}}, "PBE0-D3(BJ) against ωB97M-V": {"on_each_member's_sign": {"agree": 3, "disagree": 0}, "on_each_pair's_order": {"agree": 3, "disagree": 0}, "mean_difference": -0.0233, "mean_absolute_difference_as_percent_of_the_mean_size": 0.9, "mean_absolute_difference_in_changes_between_members_as_percent_of_their_mean_size": 13.8}, "r²SCAN-D4 against ωB97M-V": {"on_each_member's_sign": {"agree": 3, "disagree": 0}, "on_each_pair's_order": {"agree": 2, "disagree": 0, "too_close_to_tell": 1}, "mean_difference": -0.117, "mean_absolute_difference_as_percent_of_the_mean_size": 1.3, "mean_absolute_difference_in_changes_between_members_as_percent_of_their_mean_size": 17.6}, "B2GP-PLYP-D3(BJ) against ωB97M-V": {"on_each_member's_sign": {"agree": 3, "disagree": 0}, "on_each_pair's_order": {"agree": 3, "disagree": 0}, "mean_difference": 0.0267, "mean_absolute_difference_as_percent_of_the_mean_size": 0.8, "mean_absolute_difference_in_changes_between_members_as_percent_of_their_mean_size": 10.7}, "CCSD(T) against ωB97M-V": {"on_each_member's_sign": {"agree": 3, "disagree": 0}, "on_each_pair's_order": {"agree": 3, "disagree": 0}, "mean_difference": 0.143, "mean_absolute_difference_as_percent_of_the_mean_size": 1.6, "mean_absolute_difference_in_changes_between_members_as_percent_of_their_mean_size": 6.3}}}, {"quantity": "the threshold at 0 K of dissociative attachment, with the electron on what remains, in eV", "methods_and_checks": ["A threshold is the least energy that an electron has to bring for the parts at rest, with no barrier or resonance calculated, and a negative one means that the step gives out energy. Single points in PySCF, in a triple-zeta basis with diffuse functions (quadruple zeta for CCSD(T)), on ωB97X-D3(BJ) structures, with a shared spin–orbit shift and, unless the value is vertical, zero-point energy. A member may never have been made. Each ion has the lowest form that any start reached. Other isomers weren't searched for, and may lie lower. Thresholds of attachment aren't checked against measurements."], "members": [{"note": "The methods disagree on the spin of SiCp⁻: the triplet is lower in r²SCAN-D4, by up to 0.04 eV. The relaxed SiCp⁻ is taken as the singlet in every method.", "ωB97M-V": 2.35, "PBE0-D3(BJ)": 2.24, "r²SCAN-D4": 2.08, "B2GP-PLYP-D3(BJ)": 2.31, "CCSD(T)": 2.19}, {"note": "SiCpMe⁻ has 1 stretched or broken Si–C bond (2.87 Å). So this value isn't comparable with an intact ion's.", "ωB97M-V": 1.82, "PBE0-D3(BJ)": 1.83, "r²SCAN-D4": 1.68, "B2GP-PLYP-D3(BJ)": 1.81, "CCSD(T)": 1.78}, {"ωB97M-V": 2.69, "PBE0-D3(BJ)": 2.63, "r²SCAN-D4": 2.47, "B2GP-PLYP-D3(BJ)": 2.63, "CCSD(T)": 2.62}]}]}